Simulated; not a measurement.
{"formula": "SrBi2O6", "space_group": "P-31m", "property": "point defect", "of": {"defect": "Sr on Bi's site"}, "method": {"name": "HSE06 supercell at one k-point, with the atoms held where r²SCAN left them after a search in PBEsol, and corrected for its size", "program": "VASP 6.6.1, with our DFT code for the band gap and the permittivities, and pydefect 0.10.1 for the correction", "known_error": "This sort of defect wasn't checked systematically, but donors' levels deeper than 0.1 eV were 0.3 eV from measured ones on average, and anion vacancies' 0.5 eV."}, "notes": ["Charges from +3 to −3 were calculated, in a supercell of 54 atoms whose images lie 9.6 Å apart. There, at one mean-value k-point, away from Γ, VASP relaxed 25 defect structures with PBEsol, and then, with r²SCAN, the best at each charge that the defect held. A relaxation stops, often at its first step in the second functional, once it is predicted to gain under 4 meV more in the first or 8 meV in the second, and that gain is counted. One that runs out of steps may have up to 50 meV left. The size correction (after Kumagai and Oba) uses a static permittivity of 7.7 to 12.4 by axis.", "In such a compound of Bi, HSE06's gap may be too wide as well as too narrow, and the levels' depths err with it.", "The remaining notes are on the crystal's structure and ground state.", "The gap in r²SCAN is typically 20 to 30% too narrow, by our tests."], "caution": "Some of these results are doubtful; see the notes after them.", "values": {"host_band_gap_eV": 2.77, "stable_charges": null, "transition_levels": [{"charges": "+3/+2", "above_valence_band_eV": 1.46, "below_conduction_band_eV": 1.31}, {"charges": "+2/+1", "above_valence_band_eV": 1.83, "below_conduction_band_eV": 0.94}, {"charges": "+1/-3", "above_valence_band_eV": null, "below_conduction_band_eV": null}]}, "structure": {"cell": {"a": 5.571, "c": 5.369}, "sites": [["Sr", "1a", 0, 0, 0], ["Bi", "2d", "1/3", "2/3", 0.5], ["O", "6k", 0.3706, 0, 0.2831]], "relaxed_in": "r²SCAN", "starting_structure": "a measured one from the Crystallography Open Database"}, "ground_state": {"method": "r²SCAN", "program": "our DFT code", "energy_above_hull_meV_per_atom": 21, "magnetic_order": "none"}, "notes_on_the_results": {"notes": ["VASP then ran HSE06 on seven of the defect's structures and on the perfect cell, with the atoms held. Those are the states that were stable in r²SCAN or might become so, and the hybrid hasn't tested any other charge. The valence-band top is the perfect cell's highest level, moved by r²SCAN's step from its k-point to the true top, and the gap of 2.8 eV is HSE06's by our DFT code. These values leave out spin–orbit coupling, which widens the ground state's gap by 0.04 eV.", "As the Fermi level rises through the gap, the defect's charge seems to go from +3 to +2, then +1, then −3. (+3/+2) lies 1.46 eV above the valence-band top and 1.31 eV below the conduction-band bottom. (+2/+1) lies 1.83 eV above the valence-band top and 0.94 eV below the conduction-band bottom. (+1/−3) isn't settled: at a charge of 0, not every starting structure settled in the search for a distortion that traps its electron. Whatever that state's energy, the charges +1 and −1 cross 2.75 eV above the valence-band top and 0.02 eV below the conduction-band bottom, so the donor level is at least that deep. The charge of −3 may not be stable at all, since the state at a charge of 0 may lie lower.", "Counting from the valence-band top, the study from r²SCAN's energies, in the same gap, has (+3/+2) at 1.51 eV; (+2/+1) at 1.84 eV; (+1/−2) unsettled at 2.36 eV; (−2/−3) at 2.56 eV.", "At a charge of −3, it has 6 O at 2.41 Å, where Bi had 6 O at 2.11 Å. At a charge of +1, it has 6 O at 2.32 to 2.71 Å, where Bi had 6 O at 2.11 Å (of which 2 O are now 3.47 to 3.56 Å away), and lies 2.2 Å off the site, and one O atom has moved 2.0 Å off its site. At a charge of +2, with one unpaired electron and 87% of the atoms' spin on four O, it has 5 O at 2.32 to 2.65 Å, where Bi had 6 O at 2.11 Å (of which 3 O are now 3.00 to 3.73 Å away), and lies 2.2 Å off the site, and one O atom has moved 2.1 Å off its site. At a charge of +3, it has 5 O at 2.33 to 2.64 Å, where Bi had 6 O at 2.11 Å (of which 3 O are now 3.20 to 3.82 Å away), and lies 2.2 Å off the site, and one O atom has moved 2.5 Å off its site.", "At a charge of +1, HSE06 leaves a force of 1.9 eV/Å, net of any in the perfect cell, on an atom, so that state might gain up to some tenths of an eV by relaxing.", "Not every starting structure settled in the search for a distortion that traps an electron at a charge of +1, so a lower state at a charge of 0 may have been missed.", "These further numbers aren't settled. By HSE06's own states, at +3, +2, +1, 0, −1, −2 and −3, (+1/−3) lies 0.37 eV below the conduction-band bottom, and (+1/0) lies 1.39 eV inside the conduction band.", "At a charge of +1, +2 and +3 it has moved so far that it is really an interstitial beside a vacancy. This Sr has no valence electron left to give once the defect's charge is −3, so at +1 and +3 the further holes are on the host's atoms, some of which may have formed a new bond. Only the nearest neighbours are listed, so longer bonds may be left out.", "The remaining notes are on the crystal's structure and ground state.", "Learned potentials relaxed some other structures of this formula and put them higher, and DFT didn't calculate them, so one may still be lower."]}, "run_times": {"this_property": ["Our DFT code, r²SCAN single point (9 atoms, 80 k-points): 3 s on 4 vCPUs (AMD EPYC 9R45).", "Our DFT code, HSE06 single point with band energies (9 atoms, 80 k-points, bands at 1 k-point): 21 s on 16 vCPUs (AMD EPYC).", "Our DFT code, r²SCAN single point with band energies (9 atoms, 150 k-points, bands at 4 k-points): 7 s on 4 vCPUs (AMD EPYC).", "Our DFT code, r²SCAN DFPT Γ-point phonons, permittivity and Born charges with their ground state (9 atoms, 5×5×5 k-mesh, further k-points of its own for the field's response): 19 s on 16 vCPUs (AMD EPYC).", "pydefect, finite-size charge corrections, 37 runs: 2 to 3 s each on 4 vCPUs, summing to 97 s.", "Its runs, timed or not, include those on the perfect crystal, and the semilocal search for the defect's structures."]}}